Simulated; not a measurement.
{"material": "TiN(001) on TaN-ended TaN(10−11) (tungsten carbide structure)", "family": "metal films on conducting carbides and nitrides", "design": {"metal": "TiN(001)", "substrate": "theta-TaN(10-11):TaN"}, "interface": "TiN(001) on TaN-ended TaN(10−11) (tungsten carbide structure)", "metal_structure": "rock salt", "model": "A clean film on a clean face, at 0 K. It is strained to a common cell with at least six of its atoms to a layer, and never to a smaller one or a multiple of that, even where the two lattices match, so it usually meets the face at many different sites. The work of adhesion is the work to part them, or twice the metal's surface energy if that is less. The contact angle follows from it by the Young–Dupré equation.", "method": "r²SCAN+rVV10 with PAW at 450 eV, in the DFT code. The learned potential PET-MAD searched for the face's reconstruction and the film's placing, and DFT relaxed the lowest that it found, with the ceramic's lower half held and the film's outer layers rigid. There is no dipole correction. Each material's crystal and surface energy, and an insulator's band edges, were calculated once beforehand, and aren't among this design's timed runs.", "check_against_measurements": {"summary": "The work of adhesion was compared with published wetting, mostly read at second hand (Samsonov 1980, Xiao 1996, Nicholas 1998, Frage 2002, and others). Nearly all is of liquid drops, whose works were divided by 0.78, the median ratio of the liquids' measured tensions to the calculated surface energies. Only six pairs on these crystals were scored, too few for a verdict. Changes between Ag, Cu, Co and Ni on TiN were 0.89 J/m² off, against 1.68 for predicting none. The one change of substrate was 2.7 J/m² off, against a single doubtful angle for Co on ZrN, so the least change is supported only for a change of metal. On TiN and TiC, Ag, Cu, Co and Sn came out 0.5 to 1.2 J/m² too high. Pairs that reacted in the laboratory or were disputed were left out, though some are allowed here, such as Co on TiC. The angle was not scored, and the height is unchecked. Those six are all on the rock salt structure. Two that were found later, Cu on Mo₂C and Ag on Ti₂SnC, were missed by 0.1 and 0.2 J/m². The second was calculated to wet fully, so its value is just twice silver's surface energy. The other structures are unchecked, as are films of Sb, Bi and compounds.", "properties": {"work of adhesion": {"bar": "missed, with an error in a change of 1.30 J/m² where at most 0.45 was allowed, on 4 independent changes where 8 were needed", "least_change_taken_as_resolved": "1.5 J/m²"}}}, "warnings": ["This face's ending names its highest atoms, or an ionic crystal's highest cation, which needn't make up its whole outer plane.", "The film is perfectly ordered, and none of its elements is let gather at a face. Its contact angle is only formal."], "work_of_adhesion_J_per_m2": 2.21, "work_to_part_J_per_m2": 2.21, "work_to_part_before_sides_relax_J_per_m2": 3.67, "work_to_part_by_PET_MAD_J_per_m2": 1.39, "given_back_as_sides_relax_J_per_m2": {"film": 1.2, "ceramic": 0.26}, "contact_angle_degrees": 76, "metal_surface_energy_J_per_m2": 1.78, "ceramic_surface_energy_mean_of_both_faces_J_per_m2": 3.71, "first_layer_above_highest_ceramic_atom_angstrom": 2.18, "first_layer_to_nearest_ceramic_atom": {"N–N": {"least_angstrom": 2.59, "mean_angstrom": 2.72, "film_atoms": 10, "film_atoms_near_the_least": 9, "near_means_within_angstrom": 0.35}, "N–Ta": {"least_angstrom": 2.27, "mean_angstrom": 2.83, "film_atoms": 10, "film_atoms_near_the_least": 3, "near_means_within_angstrom": 0.35}, "Ti–N": {"least_angstrom": 2.04, "mean_angstrom": 2.51, "film_atoms": 10, "film_atoms_near_the_least": 5, "near_means_within_angstrom": 0.35}, "Ti–Ta": {"least_angstrom": 2.69, "mean_angstrom": 2.79, "film_atoms": 10, "film_atoms_near_the_least": 9, "near_means_within_angstrom": 0.35}}, "in_the_top_angstrom_of_a_cell_of_the_bare_face": "1 N and 1 Ta", "area_angstrom2": 90.0, "film_principal_strains": [0.0326, -0.0239], "angle_as_laid_between_film_shortest_in_plane_bond_and_face_shortest_repeat_degrees": 5.2, "k_mesh": [4, 2, 1], "crystals": ["TaN is indexed in P-6m2, with a = 2.930 Å, c = 2.880 Å, as DFT relaxed it. It started from the Crystallography Open Database's entry 1538016, which PET-MAD relaxed first."], "structure_relaxed_by_PET_MAD": {"cell_angstrom": [[5.153, -2.737, 0.0], [7.102, 13.686, 0.0], [0.0, 0.0, 27.507]], "elements": ["N", "N", "N", "N", "N", "N", "N", "N", "Ta", "Ta", "Ta", "Ta", "Ta", "Ta", "Ta", "Ta", "N", "N", "N", "N", "N", "N", "N", "N", "Ta", "Ta", "Ta", "Ta", "Ta", "Ta", "Ta", "Ta", "N", "N", "N", "N", "N", "N", "N", "N", "Ta", "Ta", "Ta", "Ta", "Ta", "Ta", "Ta", "Ta", "N", "N", "N", "N", "N", "N", "N", "N", "Ta", "Ta", "Ta", "Ta", "Ta", "Ta", "Ta", "Ta", "N", "N", "N", "N", "N", "N", "N", "N", "Ta", "Ta", "Ta", "Ta", "Ta", "Ta", "Ta", "Ta", "Ti", "Ti", "Ti", "Ti", "Ti", "Ti", "Ti", "Ti", "Ti", "Ti", "N", "N", "N", "N", "N", "N", "N", "N", "N", "N", "Ti", "Ti", "Ti", "Ti", "Ti", "Ti", "Ti", "Ti", "Ti", "Ti", "N", "N", "N", "N", "N", "N", "N", "N", "N", "N", "Ti", "Ti", "Ti", "Ti", "Ti", "Ti", "Ti", "Ti", "Ti", "Ti", "N", "N", "N", "N", "N", "N", "N", "N", "N", "N", "Ti", "Ti", "Ti", "Ti", "Ti", "Ti", "Ti", "Ti", "Ti", "Ti", "N", "N", "N", "N", "N", "N", "N", "N", "N", "N"], "positions_angstrom": [[5.973, 8.637, 13.332], [8.281, 3.119, 13.29], [7.177, 5.84, 13.261], [4.142, 3.06, 13.298], [0.977, 0.404, 13.358], [5.112, 0.475, 13.28], [10.163, 8.616, 13.22], [9.132, 11.27, 13.29], [8.085, 9.388, 13.231], [5.238, 6.659, 13.178], [9.238, 6.722, 13.06], [6.272, 3.916, 13.049], [3.102, 1.188, 13.238], [2.148, 3.969, 13.072], [7.199, 12.161, 13.078], [4.164, -1.543, 13.14], [7.168, 10.598, 11.507], [4.134, 7.851, 11.49], [8.2, 7.862, 11.496], [5.206, 5.091, 11.505], [2.108, 2.382, 11.523], [6.236, 2.367, 11.483], [11.293, 10.58, 11.506], [3.148, -0.375, 11.536], [6.163, 8.645, 11.208], [3.17, 5.896, 11.188], [7.232, 5.896, 11.176], [4.184, 3.138, 11.202], [1.102, 0.434, 11.226], [5.206, 0.429, 11.213], [10.276, 8.651, 11.183], [9.242, 11.355, 11.213], [5.176, 9.817, 9.589], [7.278, 4.337, 9.584], [6.219, 7.087, 9.589], [3.169, 4.337, 9.59], [5.254, -1.138, 9.607], [4.2, 1.599, 9.596], [9.278, 9.822, 9.588], [8.244, 12.564, 9.605], [7.242, 10.604, 9.279], [4.179, 7.867, 9.279], [8.287, 7.867, 9.279], [5.224, 5.13, 9.279], [2.16, 2.392, 9.279], [6.268, 2.392, 9.279], [11.351, 10.604, 9.279], [3.204, -0.345, 9.279], [7.293, 9.055, 7.664], [4.23, 6.318, 7.664], [8.338, 6.318, 7.664], [5.274, 3.58, 7.664], [2.211, 0.843, 7.664], [6.319, 0.843, 7.664], [6.248, 11.792, 7.664], [10.357, 11.792, 7.664], [5.229, 9.835, 7.373], [7.318, 4.36, 7.373], [6.273, 7.097, 7.373], [3.21, 4.36, 7.373], [5.299, -1.114, 7.373], [4.254, 1.623, 7.373], [9.337, 9.835, 7.373], [8.292, 12.572, 7.373], [5.314, 8.299, 5.837], [7.404, 2.825, 5.837], [6.359, 5.562, 5.837], [3.295, 2.825, 5.837], [0.232, 0.087, 5.837], [4.34, 0.087, 5.837], [9.423, 8.299, 5.837], [8.378, 11.036, 5.837], [7.313, 9.062, 5.5], [4.25, 6.325, 5.5], [8.358, 6.325, 5.5], [5.294, 3.588, 5.5], [2.231, 0.85, 5.5], [6.339, 0.85, 5.5], [6.268, 11.799, 5.5], [10.377, 11.799, 5.5], [14.745, 14.211, 15.767], [13.272, 11.521, 15.501], [11.798, 8.686, 15.73], [10.542, 6.006, 15.57], [15.966, 16.946, 15.499], [17.391, 12.928, 15.087], [15.922, 10.267, 15.771], [14.537, 7.665, 15.54], [13.124, 4.616, 15.673], [18.67, 15.748, 15.713], [15.351, 12.23, 15.484], [13.882, 9.547, 15.765], [12.597, 6.742, 15.513], [10.983, 4.005, 15.546], [16.699, 14.964, 15.791], [12.755, 13.59, 15.804], [11.328, 10.916, 15.469], [9.937, 8.058, 15.793], [8.435, 5.331, 15.753], [14.089, 16.296, 15.67], [16.725, 14.942, 17.789], [15.33, 12.232, 17.792], [13.885, 9.506, 17.791], [12.511, 6.736, 17.726], [11.019, 4.012, 17.76], [14.103, 16.308, 17.763], [12.733, 13.611, 17.805], [11.316, 10.871, 17.758], [9.898, 8.087, 17.793], [8.485, 5.37, 17.777], [14.726, 14.27, 17.795], [13.313, 11.544, 17.733], [11.9, 8.8, 17.773], [10.493, 6.043, 17.74], [16.128, 17.003, 17.734], [17.298, 12.905, 17.787], [15.893, 10.177, 17.802], [14.485, 7.445, 17.714], [13.05, 4.681, 17.745], [18.71, 15.635, 17.777], [14.732, 14.273, 19.894], [13.312, 11.535, 19.894], [11.892, 8.798, 19.894], [10.471, 6.061, 19.894], [16.153, 17.01, 19.894], [17.309, 12.904, 19.894], [15.888, 10.167, 19.894], [14.468, 7.43, 19.894], [13.048, 4.692, 19.894], [18.729, 15.641, 19.894], [15.31, 12.22, 19.894], [13.89, 9.482, 19.894], [12.47, 6.745, 19.894], [11.05, 4.008, 19.894], [16.731, 14.957, 19.894], [12.734, 13.588, 19.894], [11.314, 10.851, 19.894], [9.893, 8.114, 19.894], [8.473, 5.377, 19.894], [14.154, 16.326, 19.894], [16.731, 14.957, 22.007], [15.31, 12.22, 22.007], [13.89, 9.482, 22.007], [12.47, 6.745, 22.007], [11.049, 4.008, 22.007], [14.154, 16.326, 22.007], [12.734, 13.588, 22.007], [11.314, 10.851, 22.007], [9.893, 8.114, 22.007], [8.473, 5.377, 22.007], [14.732, 14.273, 22.007], [13.312, 11.535, 22.007], [11.892, 8.798, 22.007], [10.471, 6.061, 22.007], [16.153, 17.01, 22.007], [17.309, 12.904, 22.007], [15.888, 10.167, 22.007], [14.468, 7.43, 22.007], [13.048, 4.692, 22.007], [18.729, 15.641, 22.007]]}, "structure_relaxed_by_DFT": {"cell_angstrom": [[5.153, -2.737, 0.0], [7.102, 13.686, 0.0], [0.0, 0.0, 27.507]], "elements": ["N", "N", "N", "N", "N", "N", "N", "N", "Ta", "Ta", "Ta", "Ta", "Ta", "Ta", "Ta", "Ta", "N", "N", "N", "N", "N", "N", "N", "N", "Ta", "Ta", "Ta", "Ta", "Ta", "Ta", "Ta", "Ta", "N", "N", "N", "N", "N", "N", "N", "N", "Ta", "Ta", "Ta", "Ta", "Ta", "Ta", "Ta", "Ta", "N", "N", "N", "N", "N", "N", "N", "N", "Ta", "Ta", "Ta", "Ta", "Ta", "Ta", "Ta", "Ta", "N", "N", "N", "N", "N", "N", "N", "N", "Ta", "Ta", "Ta", "Ta", "Ta", "Ta", "Ta", "Ta", "Ti", "Ti", "Ti", "Ti", "Ti", "Ti", "Ti", "Ti", "Ti", "Ti", "N", "N", "N", "N", "N", "N", "N", "N", "N", "N", "Ti", "Ti", "Ti", "Ti", "Ti", "Ti", "Ti", "Ti", "Ti", "Ti", "N", "N", "N", "N", "N", "N", "N", "N", "N", "N", "Ti", "Ti", "Ti", "Ti", "Ti", "Ti", "Ti", "Ti", "Ti", "Ti", "N", "N", "N", "N", "N", "N", "N", "N", "N", "N", "Ti", "Ti", "Ti", "Ti", "Ti", "Ti", "Ti", "Ti", "Ti", "Ti", "N", "N", "N", "N", "N", "N", "N", "N", "N", "N"], "positions_angstrom": [[5.931, 8.639, 13.331], [8.33, 3.13, 13.282], [7.182, 5.818, 13.256], [4.157, 3.033, 13.313], [0.991, 0.388, 13.345], [5.109, 0.478, 13.287], [10.123, 8.653, 13.221], [9.1, 11.251, 13.308], [8.046, 9.38, 13.205], [5.285, 6.651, 13.143], [9.222, 6.755, 13.034], [6.285, 3.89, 13.061], [3.107, 1.186, 13.192], [2.165, 3.972, 13.075], [7.172, 12.169, 13.07], [4.179, -1.517, 13.1], [7.168, 10.607, 11.51], [4.142, 7.848, 11.488], [8.207, 7.87, 11.486], [5.223, 5.093, 11.51], [2.128, 2.383, 11.524], [6.25, 2.368, 11.476], [11.285, 10.588, 11.501], [3.16, -0.364, 11.526], [6.158, 8.646, 11.186], [3.175, 5.895, 11.173], [7.236, 5.893, 11.163], [4.185, 3.133, 11.198], [1.101, 0.431, 11.202], [5.214, 0.432, 11.199], [10.267, 8.659, 11.179], [9.232, 11.364, 11.207], [5.183, 9.819, 9.584], [7.283, 4.342, 9.583], [6.23, 7.091, 9.586], [3.174, 4.342, 9.588], [5.259, -1.133, 9.595], [4.211, 1.602, 9.594], [9.282, 9.83, 9.592], [8.249, 12.563, 9.596], [7.242, 10.604, 9.279], [4.179, 7.867, 9.279], [8.287, 7.867, 9.279], [5.224, 5.13, 9.279], [2.16, 2.392, 9.279], [6.268, 2.392, 9.279], [11.351, 10.604, 9.279], [3.204, -0.345, 9.279], [7.293, 9.055, 7.664], [4.23, 6.318, 7.664], [8.338, 6.318, 7.664], [5.274, 3.58, 7.664], [2.211, 0.843, 7.664], [6.319, 0.843, 7.664], [6.248, 11.792, 7.664], [10.357, 11.792, 7.664], [5.229, 9.835, 7.373], [7.318, 4.36, 7.373], [6.273, 7.097, 7.373], [3.21, 4.36, 7.373], [5.299, -1.114, 7.373], [4.254, 1.623, 7.373], [9.337, 9.835, 7.373], [8.292, 12.572, 7.373], [5.314, 8.299, 5.837], [7.404, 2.825, 5.837], [6.359, 5.562, 5.837], [3.295, 2.825, 5.837], [0.232, 0.087, 5.837], [4.34, 0.087, 5.837], [9.423, 8.299, 5.837], [8.378, 11.036, 5.837], [7.313, 9.062, 5.5], [4.25, 6.325, 5.5], [8.358, 6.325, 5.5], [5.294, 3.588, 5.5], [2.231, 0.85, 5.5], [6.339, 0.85, 5.5], [6.268, 11.799, 5.5], [10.377, 11.799, 5.5], [14.801, 14.158, 15.679], [13.331, 11.501, 15.378], [11.852, 8.662, 15.649], [10.526, 5.972, 15.457], [16.033, 16.917, 15.288], [17.376, 12.824, 14.992], [15.967, 10.231, 15.683], [14.596, 7.683, 15.249], [13.124, 4.584, 15.538], [18.677, 15.741, 15.622], [15.399, 12.196, 15.46], [13.947, 9.525, 15.723], [12.643, 6.72, 15.442], [11.014, 3.989, 15.527], [16.708, 14.944, 15.735], [12.787, 13.544, 15.747], [11.372, 10.857, 15.375], [9.984, 8.009, 15.725], [8.446, 5.286, 15.675], [14.079, 16.225, 15.491], [16.762, 14.918, 17.69], [15.362, 12.192, 17.713], [13.908, 9.46, 17.698], [12.571, 6.701, 17.611], [11.039, 3.976, 17.676], [14.147, 16.288, 17.608], [12.781, 13.579, 17.718], [11.343, 10.818, 17.66], [9.919, 8.041, 17.678], [8.527, 5.327, 17.658], [14.76, 14.238, 17.71], [13.349, 11.506, 17.668], [11.933, 8.751, 17.686], [10.525, 6.014, 17.658], [16.156, 16.972, 17.667], [17.338, 12.873, 17.696], [15.929, 10.139, 17.715], [14.523, 7.407, 17.625], [13.079, 4.649, 17.648], [18.746, 15.604, 17.692], [14.763, 14.238, 19.804], [13.343, 11.501, 19.804], [11.923, 8.764, 19.804], [10.502, 6.027, 19.804], [16.184, 16.976, 19.804], [17.34, 12.87, 19.804], [15.92, 10.132, 19.804], [14.499, 7.395, 19.804], [13.079, 4.658, 19.804], [18.76, 15.607, 19.804], [15.341, 12.185, 19.804], [13.921, 9.448, 19.804], [12.501, 6.711, 19.804], [11.08, 3.974, 19.804], [16.762, 14.923, 19.804], [12.765, 13.554, 19.804], [11.345, 10.817, 19.804], [9.924, 8.08, 19.804], [8.504, 5.342, 19.804], [14.185, 16.291, 19.804], [16.762, 14.923, 21.916], [15.341, 12.185, 21.916], [13.921, 9.448, 21.916], [12.501, 6.711, 21.916], [11.08, 3.974, 21.916], [14.185, 16.291, 21.916], [12.765, 13.554, 21.916], [11.345, 10.817, 21.916], [9.924, 8.08, 21.916], [8.504, 5.342, 21.916], [14.763, 14.238, 21.916], [13.343, 11.501, 21.916], [11.923, 8.764, 21.916], [10.502, 6.027, 21.916], [16.184, 16.976, 21.916], [17.34, 12.87, 21.916], [15.92, 10.132, 21.916], [14.499, 7.395, 21.916], [13.079, 4.658, 21.916], [18.76, 15.607, 21.916]]}, "run_times": ["search of a film's placings with PET-MAD (160 atoms): 89 s on 16 vCPUs (Intel Xeon).", "r²SCAN+rVV10 relaxation of a slab, 5 runs (80 to 160 atoms): 44 to 786 s each on 16 vCPUs (AMD EPYC, Intel Xeon)."]}